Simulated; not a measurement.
{"formula": "Cs2Cu2HfTe4", "space_group": "C222", "property": "orbital make-up of the electronic states", "method": {"name": "r²SCAN+rVV10, with Löwdin's projections of the states", "program": "our DFT code", "known_error": "In our tests on 61 crystals, our DFT code and VASP agreed within 0.05 eV on a centre and 1 point on a share nine times in ten, but another choice of orbitals often changes a share by 10 to 60% of itself, and typically moves a centre by 0.1 eV, or by 0.3 for an early metal's d and 0.7 for a metal's p."}, "notes": ["Our DFT code projects the states on free atoms' orbitals, made orthogonal by Löwdin's method, and our own script averages over energy, so counts and shares are approximate.", "A shell's centre is the mean energy of the middle 80% of its filled states, over all its element's atoms, and its marks are the means around their 10% and 90% points. Its count includes its share of the bonds, so a formally empty shell has one too.", "Energies are from the valence-band top, and states are counted down to −12 eV, or −17 for Cs 5p, Hf 5d, Te 5s and Te 5p. A shell may have gaps between its marks, so its centre is a mean and needn't be a level. Weight in a distant band can pull a mark far out, and the centre too.", "The shares of the highest filled and the lowest empty state are means over any states that are degenerate with them. Those within 0.3 eV can differ, since a flatter band nearby can outweigh that state.", "The rest of the states lies in shells that aren't named, such as most elements' outer s, or in no orbital, as between the atoms. At the lowest empty state it is so large that the named shells are a poor description. Most metals' empty p shells aren't projected on, so their neighbours' counts and shares take in part of that weight.", "The empty d shell of Cs isn't projected on, so the other atoms' shares take in part of that weight.", "These states are calculated without spin–orbit coupling, which would split Cs 5p, Hf 5d and Te 5p.", "The remaining notes are on the crystal's structure and ground state.", "r²SCAN+rVV10 puts Cu's and Ag's filled d levels too high, so such a compound's gap is typically 0.6 to 1.1 eV too narrow, and can close."], "values": {"filled_shells": {"Cs 5p": {"electrons_per_atom": 6.0, "centre_eV": -8.87, "lower_mark_eV": -9.1, "upper_mark_eV": -8.7}, "Cu 3d": {"electrons_per_atom": 9.8, "centre_eV": -1.94, "lower_mark_eV": -2.9, "upper_mark_eV": -0.8}, "Hf 5d": {"electrons_per_atom": 3.0, "centre_eV": null, "lower_mark_eV": null, "upper_mark_eV": -0.7}, "Te 5s": {"electrons_per_atom": 1.8, "centre_eV": -10.83, "lower_mark_eV": -11.3, "upper_mark_eV": -8.2}, "Te 5p": {"electrons_per_atom": 4.7, "centre_eV": -2.28, "lower_mark_eV": -4.0, "upper_mark_eV": -0.5}}, "shares_within_0.3_eV_of_the_valence_band_top_percent": {"Te 5p": 64, "Cu 3d": 28, "Hf 5d": 4, "the rest": 4}, "shares_within_0.3_eV_of_the_conduction_band_bottom_percent": {"Hf 5d": 47, "Te 5p": 11, "Cu 3d": 2, "Te 5s": 1, "the rest": 39}, "shares_of_the_highest_filled_state_percent": {"Te 5p": 79, "Cu 3d": 19, "the rest": 2}, "shares_of_the_lowest_empty_state_percent": {"Hf 5d": 46, "Te 5p": 9, "Cu 3d": 1, "Te 5s": 1, "the rest": 43}}, "structure": {"cell": {"a": 6.213, "b": 15.337, "c": 6.21}, "sites": [["Cs", "4k", 0.25, 0.25, 0.2495], ["Cu", "2a", 0, 0, 0], ["Cu", "2c", 0.5, 0, 0.5], ["Hf", "2b", 0, 0.5, 0], ["Te", "8l", 0.2426, 0.0974, 0.7427]], "relaxed_in": "r²SCAN+rVV10", "starting_structure": "a calculated one, made by putting other elements into a structure from the Materials Project or the Crystallography Open Database and relaxing it with the learned potential PET-OMat"}, "ground_state": {"method": "r²SCAN+rVV10", "program": "our DFT code", "energy_above_hull_meV_per_atom": 0, "magnetic_order": "none"}, "notes_on_the_results": {"notes": ["Part of Hf 5d lies far down, among the s bands, which pull its lower mark down to −7.5 eV, and can pull its centre too, which comes out at −2.25 eV, so neither is given as a value.", "The highest energy at which Cs 5p holds most of the states is −8.62 eV, and the next band begins 3.85 eV above that."]}, "run_times": {"this_property": ["Our DFT code, r²SCAN+rVV10 single point with density of states (9 atoms, 100 k-points, 900-point k-mesh for the density of states): 57 s on 16 vCPUs (Intel Xeon)."]}}